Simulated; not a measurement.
{"formula": "Ag7TaS6", "space_group": "Pc", "property": "point defect", "of": {"defect": "W on Ta's site"}, "method": {"name": "DD-RSH-CAM supercell at one k-point, with the atoms held where r²SCAN left them after a search in PBEsol, and corrected for its size", "program": "VASP 6.6.1, with our DFT code for the band gap and the permittivities, and pydefect 0.10.1 for the correction", "known_error": "Seventeen donors' levels were 0.19 eV from measured ones on average, but the six deeper than 0.1 eV were 0.4 off and the worst 1.7."}, "notes": ["Where W has a partly filled d or f shell, its levels are less sure, since its structures and spins come from semilocal functionals, and a hybrid too can misplace such a shell.", "Each charge's spin was chosen at a k-point that splits degenerate levels, and in PBEsol unless another came close there, so a higher one may be the true one. Only the nearest neighbours are listed, so longer bonds may be left out.", "The remaining notes are on the crystal's structure and ground state.", "r²SCAN puts Cu's and Ag's filled d levels too high, so such a compound's gap is typically 0.6 to 1.1 eV too narrow, and can close."], "caution": "Some of these results are doubtful; see the notes after them.", "structure": {"cell": {"a": 7.75, "b": 7.264, "c": 13.249, "beta": 126.58}, "sites": [["Ag", "2a", 0, 0.0147, 0], ["Ag", "2a", 0.0302, 0.4277, 0.9606], ["Ag", "2a", 0.2802, 0.4695, 0.7588], ["Ag", "2a", 0.4436, 0.1406, 0.9361], ["Ag", "2a", 0.6183, 0.2134, 0.7972], ["Ag", "2a", 0.8293, 0.344, 0.5662], ["Ag", "2a", 0.9599, 0.0347, 0.1987], ["Ta", "2a", 0.5727, 0.2479, 0.2615], ["S", "2a", 0.4624, 0.2341, 0.3892], ["S", "2a", 0.4212, 0.0115, 0.1198], ["S", "2a", 0.443, 0.4931, 0.6381], ["S", "2a", 0.8188, 0.273, 0.0325], ["S", "2a", 0.9391, 0.2471, 0.3629], ["S", "2a", 1.0669, 0.2691, 0.7964]], "relaxed_in": "r²SCAN", "starting_structure": "a measured one from the Crystallography Open Database"}, "values": {"host_band_gap_eV": 1.97, "stable_charges": [1, 0, -1], "further_charges_may_be_stable": true, "transition_levels": [{"charges": "+1/0", "above_valence_band_eV": 1.29, "below_conduction_band_eV": 0.67}, {"charges": "0/-1", "above_valence_band_eV": 1.83, "below_conduction_band_eV": 0.14}]}, "ground_state": {"method": "r²SCAN", "program": "our DFT code", "energy_above_hull_meV_per_atom": 8, "magnetic_order": "none"}, "notes_on_the_results": {"notes": ["Charges from +1 to −3 were calculated, in a supercell of 56 atoms whose images lie 10.6 Å apart. There, at one mean-value k-point, away from Γ, VASP relaxed 22 defect structures with PBEsol, and then, with r²SCAN, the best at each charge that the defect held. A relaxation stops, often at its first step in the second functional, once it is predicted to gain under 4 meV more in the first or 8 meV in the second, and that gain is counted. One that runs out of steps may have up to 50 meV left. The size correction (after Kumagai and Oba) uses a static permittivity taken as 12.2 to 17.5 by axis. In our DFT code's perturbation theory with r²SCAN a polar vibration is too near zero in frequency to fix the permittivity, and that vibration is taken as real and very soft.", "VASP then ran DD-RSH-CAM on four of the defect's structures and on the perfect cell, with the atoms held. Those are the states that were stable in r²SCAN or might become so, with any other spin that lay lowest in PBEsol but that neither of the two could hold, and the hybrid hasn't tested any other charge. The valence-band top is the perfect cell's highest level, moved by r²SCAN's step from its k-point to the true top, and the gap of 2.0 eV is DD-RSH-CAM's by our DFT code. These values leave out spin–orbit coupling, which hardly changes the ground state's gap. DD-RSH-CAM's share of exact exchange falls from 100% at short range to 13% at long range, which is the inverse of the crystal's electronic permittivity, and is half way between at 0.4 Å. Where a band edge is made of d levels whose shell isn't full, DD-RSH-CAM's gap can be far too wide: by 1 to 3 eV in the monoxides from MnO to NiO (Liu et al., 2020, J. Phys.: Condens. Matter 32, 015502). In our tests it is 0.7 eV too wide in TiO₂, whose shell is empty, and in LiCoO₂, whose cobalt has no moment, it is 6.5 eV where HSE06 gives 4.2.", "As the Fermi level rises through the gap, the defect's charge goes from +1 to 0, then −1. (+1/0) lies 1.29 eV above the valence-band top and 0.67 eV below the conduction-band bottom. (0/−1) lies 1.83 eV above the valence-band top and 0.14 eV below the conduction-band bottom.", "Counting from the valence-band top, the study from r²SCAN's energies, in HSE06's gap of 1.7 eV, has (+1/0) at 1.24 eV. That puts (+1/0) 0.45 eV below HSE06's conduction-band bottom. That study's energy at a charge of 0 isn't plain r²SCAN's, whose self-interaction tends to spread a carrier. The trapped electron's energy is taken from its orbital, as calculated in the same structure without that carrier.", "At a charge of +1, it has 4 S at 2.20 to 2.24 Å, where Ta had 4 S at 2.30 Å. At a charge of 0, with one unpaired electron and 88% of the atoms' spin on one W, it has 4 S at 2.26 Å, where Ta had 4 S at 2.30 Å. At a charge of −1, with two unpaired electrons and 89% of the atoms' spin on one W, it has 4 S at 2.29 Å, where Ta had 4 S at 2.30 Å.", "With self-interaction taken out, the study in r²SCAN traps an electron 0.45 eV from the conduction-band bottom, at a charge of 0. Methods can differ by half an eV or more on such a carrier, even on one structure.", "No starting structure put a second electron into the first one's distortion, so a state with two may lie lower than any here, which would deepen its level or add one.", "The remaining notes are on the crystal's structure and ground state.", "The crystal's relaxation moved far from the starting structure.", "Learned potentials relaxed some other structures of this formula and put them higher, and DFT didn't calculate them, so one may still be lower."]}, "run_times": {"this_property": ["Our DFT code, r²SCAN DFPT permittivity and Born charges with their ground state (28 atoms, 36 k-points, further k-points of its own for the field's response): 4.1 min on 16 vCPUs (AMD EPYC).", "Our DFT code, RPA@r²SCAN dielectric matrix at one q-point with its ground state (28 atoms, 2 k-points, 2,499 empty bands, 100 eV screening cutoff): 3.4 min on 16 vCPUs (Intel Xeon).", "Our DFT code, DD-RSH-CAM single point (28 atoms, 24 k-points): 9.8 min on 32 vCPUs (Intel Xeon).", "Our DFT code, DD-RSH-CAM's screened stand-in single point with band energies (28 atoms, 24 k-points, bands at 3 k-points): 9.2 min on 32 vCPUs (AMD EPYC).", "Our DFT code, r²SCAN single point (28 atoms, 18 k-points): 32 s on 4 vCPUs (AMD EPYC).", "Our DFT code, HSE06 single point with band energies (28 atoms, 24 k-points, bands at 3 k-points): 7.0 min on 32 vCPUs (AMD EPYC).", "Our DFT code, r²SCAN single point with band energies (28 atoms, 32 k-points, bands at 4 k-points): 16 s on 16 vCPUs (AMD EPYC).", "Our DFT code, r²SCAN DFPT Γ-point phonons, permittivity and Born charges with their ground state (28 atoms, 36 k-points, further k-points of its own for the field's response): 8.7 min on 16 vCPUs (AMD EPYC).", "Our DFT code, r²SCAN DFPT Γ-point phonons with their ground state (28 atoms, 150 k-points): 22 min on 16 vCPUs (AMD EPYC).", "pydefect, finite-size charge corrections, 32 runs: 1 to 4 s each on 4 vCPUs (AMD EPYC), summing to 93 s.", "Its runs, timed or not, include those on the perfect crystal, and the semilocal search for the defect's structures."]}}